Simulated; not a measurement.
{"formula": "Sc6N2S", "space_group": "C2/m", "property": "band gap", "method": {"name": "HSE06, without phonons or spin–orbit coupling", "program": "dft", "known_error": "In our tests HSE06 gave no result for about one crystal in 500."}, "caution": "The crystal's structure or ground state is in some doubt; see the notes after the results.", "values": {"band_gap_eV": null}, "structure": {"cell": {"a": 14.346, "b": 3.333, "c": 6.804, "beta": 102.25}, "sites": [["Sc", "4i", 0.1712, 0, 0.5658], ["Sc", "4i", 0.1767, 0, 0.1185], ["Sc", "4i", 0.4883, 0, 0.7268], ["N", "4i", 0.329, 0, 0.6601], ["S", "2a", 0, 0, 0]], "relaxed_in": "r²SCAN", "starting_structure": "a calculated one from the Alexandria database"}, "ground_state": {"method": "r²SCAN", "program": "dft", "energy_above_hull_meV_per_atom": 101, "band_gap_eV": 0.0, "magnetic_order": "antiferromagnetic"}, "notes_on_the_results": {"notes": ["HSE06 gave no result. The run of HSE06 didn't finish.", "The remaining notes are on the crystal's structure and ground state.", "Only some starts reach its moments, and DFT often gives such a metal moments that the real one lacks, so this one's may not be real."]}, "run_times": {"this_property": ["HSE06 single point with band energies, unfinished (9 atoms, 96 k-points, bands at 10 k-points, spin-polarised): 5.0 h on 16 vCPUs (Intel Xeon)."]}}